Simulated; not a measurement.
{"formula": "YInBr4", "space_group": "C2/m", "property": "refractive index and optical absorption", "method": {"name": "r²SCAN+rVV10 by independent particles, moved to HSE06's gap, without excitons, local fields, phonons or spin–orbit coupling", "program": "dft", "known_error": "In our tests on 54 crystals with direct gaps over 1.2 eV, it missed the refractive index measured below the gap by 3% on average, while Abbe numbers were about a quarter too high, and absorption near the edge was often only half the measured."}, "notes": ["Local fields would lower the index and the absorption most for light polarised perpendicular to its layers. In our tests on four layered semiconductors, that index less the one within the layers was 0.2 to 0.6 too high, so a large birefringence may be half the real one, and a small one many times too small or of the wrong sign.", "The onsets share the error of HSE06's gap. In our tests on 31 oxides and halides of Zn, Cd, Ga, In, Ge, Sn or Sb, HSE06's gap was nearly always narrower than the measured one, by 0.55 eV on average.", "Coordinates of k are in the reciprocal axes of the conventional cell.", "The remaining notes are on the crystal's structure and ground state.", "The gap of a halide in r²SCAN+rVV10 is typically 25 to 35% too narrow, by our tests."], "values": {"refractive_index_at_long_wavelengths": 2.02, "electronic_permittivity": 4.09, "refractive_index_at_589_nm": 2.11, "refractive_index_at_589_nm_by_polarisation": {"nearly perpendicular to the bc plane": 2.02, "along b": 2.09, "at 3° from c": 2.22}, "birefringence_at_long_wavelengths": 0.157, "birefringence_at_589_nm": 0.199, "abbe_number": 15, "onset_of_direct_absorption_at_1_per_μm_eV": 3.78, "onset_above_band_gap_eV": 0.85, "onset_of_direct_absorption_at_10_per_μm_eV": 4.12, "direct_absorption_at_589_nm_per_μm": 0, "efficiency_of_an_ideal_solar_cell_0.5_μm_thick_by_direct_absorption_percent": 1.6}, "structure": {"cell": {"a": 12.427, "b": 4.182, "c": 8.255, "beta": 104.98}, "sites": [["Y", "2a", 0, 0, 0], ["In", "2d", 0, 0.5, 0.5], ["Br", "4i", 0.1359, 0, 0.3209], ["Br", "4i", 0.3747, 0, 0.0943]], "relaxed_in": "r²SCAN+rVV10", "starting_structure": "a calculated one from the Alexandria database"}, "ground_state": {"method": "r²SCAN+rVV10", "program": "dft", "energy_above_hull_meV_per_atom": 53, "magnetic_order": "none"}, "notes_on_the_results": {"notes": ["Every transition is moved up by 0.58 eV, which makes the least direct gap 2.94 eV, as in HSE06. That is also its band gap, to within 0.02 eV.", "The transition across r²SCAN+rVV10's least direct gap, at the zone-boundary point k = (1, 0, −0.5), is weak: its Kane energy 2|p|²/m is 0.15 eV, as a mean over polarisations. The first transition at that point whose mean Kane energy is 1 eV or more lies 1.26 eV higher.", "Direct absorption that is under 1 per μm, but can still matter in a thick piece, begins at the least direct gap of 2.94 eV.", "Some polarisation reaches 1 per μm at 3.28 eV, and at 4.16 eV all of them do, a spread of 0.88 eV. The first polarisation lies at 30° from a and the last perpendicular to the bc plane, 45° apart. In between, the strongest absorption falls back to 1.6 per μm, at 3.77 eV.", "Up to 10 eV, the mean ε₂, smoothed by 0.1 eV, has peaks of 5.5 at 4.4 eV, 8.0 at 5.8 eV and 4.8 at 7.9 eV.", "Sunlight (AM1.5G) offers 2.3 mA/cm² above the band gap of 2.93 eV, of which a film 500 nm thick on a mirror, with no reflection at its front, absorbs 0.7. With only the radiative loss of a perfect absorber with that gap, a film's efficiency would be 1.6%."]}, "run_times": {"this_property": ["HSE06 single point with band energies (6 atoms, 60 k-points, bands at 3 k-points): 14 s on 16 vCPUs (Intel Xeon).", "r²SCAN+rVV10 single point with independent-particle optics (6 atoms, 108 k-points, 67 bands, k·p interpolation between the k-points): 45 s on 4 vCPUs (Intel Xeon).", "r²SCAN+rVV10 single point with independent-particle optics (6 atoms, 108 k-points, 1 k-point for the optics, 18 empty bands): 25 s on 4 vCPUs (Intel Xeon).", "Together these used 8.4 vCPU-minutes."]}}